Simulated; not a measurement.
{"title": "HF splitting its H–F bond, from starts over TiF₂ and O, on fluorinated anatase TiO₂(101), with 5.2 terminal F and 5.2 bridging F per nm²", "sort": "a cation's further halogenation", "process": "chemical etching, by neutral molecules or atoms in a vacuum, with no ions, light or solvent", "equation": "*TiF₂ + HF(g) → *TiF₂–F + H (on 1 O)", "notation": "A star marks an atom that is bound to the rest of the solid, a dot a dangling bond, and (g) one molecule or atom in the gas. A cation is written with every halogen that touches it, shared ones included, and without its other anions, so that isn't its valence.", "surface": "fluorinated anatase TiO₂(101), with 5.2 terminal F and 5.2 bridging F per nm².", "molecules": ["HF, hydrogen fluoride"], "series": [{"series": "A molecule parts over two of the surface's atoms (the proton's relay: none; the surface: fluorinated anatase TiO₂(101), with 5.2 terminal F and 5.2 bridging F per nm²; the site: 1; the cation's halogens: F₂; the atoms to which its halves are drawn: Ti and O)", "what_changes": "the etchant", "here": "HF"}, {"series": "A molecule parts over two of the surface's atoms (the etchant: HF; the surface: fluorinated anatase TiO₂(101), with 5.2 terminal F and 5.2 bridging F per nm²; the site: 1; the cation's halogens: F₂; the atoms to which its halves are drawn: Ti and O)", "what_changes": "the proton's relay", "here": "none"}, {"series": "A molecule parts over two of the surface's atoms (the etchant: HF; the proton's relay: none; the cation's halogens: F₂; the atoms to which its halves are drawn: a cation and O)", "what_changes": "the surface and its site", "here": "fluorinated anatase TiO₂(101), with 5.2 terminal F and 5.2 bridging F per nm²; site 1, Ti and O"}], "method": {"slab": "The slab was cut from the bulk crystal, with 4 corrugated layers, of which the lowest is held. Some of the top layer's O were each exchanged for two F, at places that were sought with the learned potential PET-MAD and ranked in r²SCAN+rVV10. Its back has the same ending, which is held too. For this record DFT relaxed all but the 42 held atoms of the slab's 156 (Ti₄₈O₈₄F₂₄), in a periodic cell of 11.33 by 10.25 Å at 90° (1.16 nm²) that is 30 Å high. The cell's sides and the held atoms' places were set beforehand, with our DFT code, another plane-wave PAW code.", "dft": "Plane-wave PAW DFT in VASP 6.6.1, with a cutoff of 500 eV, the Γ point alone, Gaussian smearing of 0.01 eV and a dipole correction. Each gas is one molecule in a box, at the same cutoff. The PAW datasets are VASP's F_GW_new, H_GW, O_GW_new and Ti_sv_GW, whose projectors are applied in real space on slabs. Structures were converged on r²SCAN+rVV10's own forces, to 0.03 eV/Å unless a doubt says otherwise, by our optimiser, in which a learned potential only chooses the next point. Each energy is then a single point from a fresh start, with its total moment held at a whole number. Where a closed shell on a slab had orbitals that polarise easily, or a narrow gap, a start with opposed moments was tried too, and a triplet if that won, if the gap was narrow or, in r²SCAN+rVV10, if one atom had filled and empty levels close together. A molecule with a small gap was tried at other total moments. Other methods began from r²SCAN+rVV10's moments, and on a slab kept an open shell's total. The lowest state is given, and that search can miss a lower one. The values in HSE06-D3(BJ), rev-vdW-DF2 and RPBE are such single points on r²SCAN+rVV10's structures, and not those methods' own minima or saddles. RPBE has no dispersion term, so can put a state that dispersion binds, as it does a large adsorbed molecule, far too high. Short launches in RPBE start each run, seed its spins, and print the charges of r²SCAN+rVV10's orbitals, which they then hold still. Their energies and forces, of which VASP can warn, aren't used. HSE06's exact exchange is on VASP's coarser grid (PRECFOCK = Fast), which by an estimate puts about 1% of such cases off by 0.02 to 0.05 eV, or over 10% of a small value.", "search": "Paths were searched with the potential PET-MAD (PET-MAD-S 1.6, learned from r²SCAN without spin), with D3(BJ) added. From 4 choices of reacting atoms it relaxed 102 poses with the bonds half made, tried to climb from 8 of them to saddles, and drove the bonds from 10 other starts, and found 13 paths, repeats included. 3 of the lowest paths were then tried in DFT. The record gives one that runs downhill from the gas if there is one, and otherwise the lowest, preferring those without side reactions. Each saddle has a negative curvature in DFT, and was followed down on both sides. A lower path, or another reaction altogether, may exist. Any barrier between the gas and the path's start wasn't searched for in DFT. Beside those counts, a second search from 27 new starts, with another learned potential, offered DFT two further paths. DFT's first path ends with a whole molecule of HF, and has its top at +0.45 eV and its products at -0.24 eV, from the reactants apart in r²SCAN+rVV10. So DFT tried again with up to three other proposals that end in the named product, and the record gives the best of those.", "zero_point_terms": "They are harmonic, from the vibrations of 11 atoms at and around the reacting bonds, with all the others held. DFT's are from central differences of 0.03 Å, which soften the turning of an X–H, so that a free H₂'s or HF's reads up to about 200i cm⁻¹. "}, "known_errors": ["This sort of step hasn't been checked against measurements. Where 17 saddles from the same search were set against experiments, mostly for small molecules on silicon and metals, r²SCAN+rVV10's energy from the gas was off by 0.38 eV on average (70% of their mean size), and too low in 16. These checks, and any counts of repeated searches, are from calculations in our DFT code, another code. The quickest 26 of 28 steps that were searched afresh in both codes had the same sort of outcome, though in one a search found only a part of the path. Their r²SCAN+rVV10 barriers and other energies differed by a mean 0.018 eV (under 2%), and by at most 0.05 eV but for two reaction energies (0.13 and 0.28 eV), whose searches probably found different products. The other 2 weren't compared.", "In a random 44 steps with a whole barrier, a harder search from another seed moved that by a mean 0.04 eV (3%), and lowered no highest saddle by over 0.05 eV, but in two it found only a barrier 0.3 or 0.5 eV (5 or 48%) higher. Of eight with a partial or stray path, it lowered one by 1.05 eV (75% of those barriers' mean). Of 11 with no barrier, it gave a saddle in one. ", "Energies are electronic ones, extrapolated to no smearing, with no zero-point, thermal or entropy terms and no spin–orbit coupling. They hold for this slab and coverage, and the slab's size wasn't varied for this case."], "reacting_bonds": {"mechanism_searched": "The molecule's F goes to Ti. Its H is drawn towards O, but may end elsewhere.", "site_and_mechanism": "over two bonded atoms", "bonds_to_form": ["Ti139–F157"], "bonds_to_break": ["F157–H158"], "pairs_that_the_search_drew_together": ["O127–H158"], "bonds_free_to_break_or_stay": ["Ti139–O127"]}, "outcome": "One saddle was found on the path. ", "values": [{"quantity": "barrier", "definition": "The energy of the saddle less that of the adsorbed complex. The path itself starts 0.16 eV above the latter, and no barrier between those two was calculated.", "eV": {"r²SCAN+rVV10": 1.07, "HSE06-D3(BJ)": 1.34, "rev-vdW-DF2": 1.1, "RPBE": 1.38}, "agreement": "The slab's 3 methods with dispersion span 0.27 eV, or 25% of r²SCAN+rVV10's value.", "zero_point_term_to_add_eV": {"r²SCAN+rVV10": -0.04}}, {"quantity": "saddle's energy from the gas", "definition": "The energy of the saddle less that of the reactants apart. It's negative where the saddle lies below the gas's level.", "eV": {"r²SCAN+rVV10": 0.8, "HSE06-D3(BJ)": 1.13, "rev-vdW-DF2": 0.9, "RPBE": 1.38}, "agreement": "The slab's 3 methods with dispersion agree on the sign, and span 0.33 eV, or 41% of r²SCAN+rVV10's value. RPBE, without dispersion, has the same sign as r²SCAN+rVV10.", "zero_point_term_to_add_eV": {"r²SCAN+rVV10": 0.02}}, {"quantity": "reverse barrier", "definition": "The energy of the saddle less that of the path's end.", "eV": {"r²SCAN+rVV10": 0.4, "HSE06-D3(BJ)": 0.43, "rev-vdW-DF2": 0.35, "RPBE": 0.4}, "agreement": "The slab's 3 methods with dispersion span 0.08 eV, or 20% of r²SCAN+rVV10's value.", "zero_point_term_to_add_eV": {"r²SCAN+rVV10": -0.11}}, {"quantity": "adsorption energy", "definition": "The energy of the adsorbed complex less that of the reactants apart. It's negative where the gas binds, before it reacts. Only places near the reacting sites were searched.", "eV": {"r²SCAN+rVV10": -0.26, "HSE06-D3(BJ)": -0.2, "rev-vdW-DF2": -0.2, "RPBE": 0.01}, "agreement": "The slab's 3 methods with dispersion agree on the sign, and span 0.06 eV, or 23% of r²SCAN+rVV10's value.", "zero_point_term_to_add_eV": {"r²SCAN+rVV10": 0.06}}, {"quantity": "reaction energy", "definition": "The energy of the path's end less that of the reactants apart. It's negative where the step releases energy. The product is the minimum in which this path ends, and may not be the lowest.", "eV": {"r²SCAN+rVV10": 0.4, "HSE06-D3(BJ)": 0.7, "rev-vdW-DF2": 0.54, "RPBE": 0.98}, "agreement": "The slab's 3 methods with dispersion agree on the sign, and span 0.30 eV, or 75% of r²SCAN+rVV10's value. RPBE, without dispersion, has the same sign as r²SCAN+rVV10.", "zero_point_term_to_add_eV": {"r²SCAN+rVV10": 0.13}}], "rate_constants": {"about": "log₁₀ of rates in s⁻¹ over one saddle at one site, by harmonic transition-state theory. Each takes its method's energies, and r²SCAN+rVV10's quantum vibrations of the atoms that the zero-point terms cover, with those under 50 cm⁻¹ raised to that. The spread is that of the methods with dispersion. It isn't the whole error, since tunnelling, other paths, anharmonic motion and the other atoms' entropy are left out. None is given where a barrier is too low for the theory, or from a molecule that the method binds by under 3kT. They haven't been checked against measurements, and aren't rates of growth or etching.", "tables": [{"of": "From the gas over the saddle. It's for a free site and an ideal gas at 1 Torr, and holds while adsorbed molecules mostly desorb again. None is given where they would mostly fill the site.", "rates": [{"celsius": 25, "log10_per_second": {"r²SCAN+rVV10": -11.3, "HSE06-D3(BJ)": -16.8, "rev-vdW-DF2": -12.8, "RPBE": -21.1}, "spread_in_decades": 5.5}, {"celsius": 250, "log10_per_second": {"r²SCAN+rVV10": -5.6, "HSE06-D3(BJ)": -8.7, "rev-vdW-DF2": -6.4, "RPBE": -11.1}, "spread_in_decades": 3.1}, {"celsius": 600, "log10_per_second": {"r²SCAN+rVV10": -2.5, "HSE06-D3(BJ)": -4.3, "rev-vdW-DF2": -3.0, "RPBE": -5.8}, "spread_in_decades": 1.8}]}, {"of": "From the adsorbed complex over the saddle. The molecule can desorb instead, so this doesn't rank gases by how readily they react.", "rates": [{"celsius": 25, "log10_per_second": {"r²SCAN+rVV10": -5.5, "HSE06-D3(BJ)": -10.1, "rev-vdW-DF2": -6.0, "RPBE": null}, "spread_in_decades": 4.6}, {"celsius": 250, "log10_per_second": {"r²SCAN+rVV10": 1.7, "HSE06-D3(BJ)": -0.9, "rev-vdW-DF2": null, "RPBE": null}}]}, {"of": "Backwards from the path's end over the saddle.", "rates": [{"celsius": 25, "log10_per_second": {"r²SCAN+rVV10": 7.6, "HSE06-D3(BJ)": 7.1, "rev-vdW-DF2": 8.3, "RPBE": 7.6}, "spread_in_decades": 1.2}, {"celsius": 250, "log10_per_second": {"r²SCAN+rVV10": 9.7, "HSE06-D3(BJ)": 9.5, "rev-vdW-DF2": 10.2, "RPBE": 9.7}, "spread_in_decades": 0.7}, {"celsius": 600, "log10_per_second": {"r²SCAN+rVV10": 10.9, "HSE06-D3(BJ)": 10.7, "rev-vdW-DF2": 11.2, "RPBE": 10.9}, "spread_in_decades": 0.5}]}]}, "notes": ["A separate search over sites and conformers found no product of this equation alone that lies more than 0.05 eV below this path's."], "states": {"about": "All of these are r²SCAN+rVV10's, unless a key names another method. An atom's number is its place in the cell, and a bonded neighbour is any atom within about 1.3 times the sum of the covalent radii, which at a saddle can be a mere contact. Energies count from the surface before the step, with any arriving gas far away. An imaginary wavenumber is from DFT's curvature along a direction that the optimiser's model gave, so its size is roughly a lower limit. Stiff vibrations are the harmonic ones above 1300 cm⁻¹, of the atoms around the reacting bonds alone. A slab's gap and edges are those of the whole thin slab at its k-points, surface states and underside included, so they aren't the material's own. Where a molecule has no bound empty level, its LUMO is a state of its box. The dipole is the whole cell's, and is positive where its positive end is on top. Bader's charges are from VASP's smooth valence density, in basins that critic2 found, and in tests lay up to 0.23 e from those of our DFT code (about 6% of Si's, and 10% of H's). ", "in_order": [{"state": "the surface before the step", "is": "a minimum", "lengths_Å": {"Ti139–O127": 1.97}, "bonded_neighbours_Å": {"O127": "Ti126 1.93, Ti124 1.93, Ti139 1.97", "Ti139": "F151 1.74, F148 1.99, O133 1.93, O135 1.93, O127 1.97, O119 2.07"}, "bader_charges_e": {"O127": -1.17, "Ti139": 2.41}, "gap_eV": {"r²SCAN+rVV10": 2.93, "HSE06-D3(BJ)": 4.07}, "band_edges_from_the_vacuum_eV": {"r²SCAN+rVV10": {"highest_filled": -9.69, "lowest_empty": -6.76}, "HSE06-D3(BJ)": {"highest_filled": -10.55, "lowest_empty": -6.48}}, "dipole_e_Å": -0.01}, {"state": "the arriving gas", "is": "a molecule of HF", "lengths_Å": {"F157–H158": 0.92}, "stiff_vibrations_per_cm": [4055], "bonded_neighbours_Å": {"F157": "H158 0.92", "H158": "F157 0.92"}, "bader_charges_e": {"F157": -0.77, "H158": 0.77}, "homo_lumo_gap_eV": {"r²SCAN+rVV10": 9.72, "HSE06-D3(BJ)": 10.73}}, {"state": "the adsorbed complex", "is": "a minimum off the path, the lowest that was found with the gas whole, which may lie at another site", "energy_eV": -0.26, "lengths_Å": {"F157–H158": 0.93, "H158–F152": 1.86, "F157–F152": 2.75}, "stiff_vibrations_per_cm": [3881], "bonded_neighbours_Å": {"F152": "Ti140 1.78", "F157": "H158 0.93", "H158": "F157 0.93"}, "bader_charges_e": {"F152": -0.61, "F157": -0.79, "H158": 0.78, "sum over the atoms from the gas": -0.01}, "gap_eV": {"r²SCAN+rVV10": 2.93, "HSE06-D3(BJ)": 4.07}, "dipole_e_Å": -0.07}, {"state": "the path's start", "is": "a minimum", "energy_eV": -0.1, "lengths_Å": {"Ti139–F157": 4.34, "F157–H158": 0.92, "O127–H158": 3.89, "Ti139–O127": 1.97}}, {"state": "the saddle", "is": "a saddle", "energy_eV": 0.8, "lengths_Å": {"Ti139–F157": 2.03, "F157–H158": 1.1, "O127–H158": 1.26, "Ti139–O127": 2.39}, "angles_deg": {"H158–F157–Ti139": 84, "O127–Ti139–F157": 61}, "imaginary_wavenumber_per_cm": 447, "stiff_vibrations_per_cm": [1694], "bonded_neighbours_Å": {"O127": "Ti124 1.94, Ti126 1.96, Ti139 2.39", "Ti139": "F151 1.76, F148 1.99, F157 2.03, O133 1.89, O135 2.09, O119 2.09, O127 2.39", "F157": "H158 1.10, Ti139 2.03", "H158": "F157 1.10"}, "bader_charges_e": {"O127": -1.23, "Ti139": 2.4, "F157": -0.7, "H158": 0.69, "sum over the atoms from the gas": 0.0}, "gap_eV": {"r²SCAN+rVV10": 2.92, "HSE06-D3(BJ)": 4.06}, "dipole_e_Å": -0.03}, {"state": "the path's end", "is": "a minimum", "energy_eV": 0.4, "lengths_Å": {"Ti139–F157": 1.77, "F157–H158": 2.02, "O127–H158": 0.98, "Ti139–O127": 2.56}, "stiff_vibrations_per_cm": [3600], "bonded_neighbours_Å": {"O127": "H158 0.98, Ti124 2.01, Ti126 2.03", "Ti139": "F151 1.77, F157 1.77, F148 1.96, O133 1.91, O119 2.16, O135 2.31", "F157": "Ti139 1.77", "H158": "O127 0.98"}, "bader_charges_e": {"O127": -1.31, "Ti139": 2.41, "F157": -0.59, "H158": 0.7, "sum over the atoms from the gas": 0.11}, "gap_eV": {"r²SCAN+rVV10": 2.93, "HSE06-D3(BJ)": 4.06}, "dipole_e_Å": -0.01}]}, "structures": {"about": "Positions in Å of the reacting groups and the atoms that hold them, with the vacuum along +z. The minima and saddles are r²SCAN+rVV10's. The slab is periodic in its plane, so two bonded atoms may be printed a cell apart.", "the path's start": "O119 5.66 12.44 17.61; Ti124 7.54 9.17 18.26; Ti126 3.76 9.16 18.26; O127 5.65 9.49 18.52; O133 3.76 11.00 19.02; O135 7.54 11.00 19.05; Ti139 5.65 11.28 19.34; F148 5.64 13.18 19.91; F151 5.62 10.85 21.02; F157 7.52 9.07 22.57; H158 7.56 8.58 21.78", "the saddle": "O119 5.56 12.45 17.69; Ti124 7.51 9.21 18.24; Ti126 3.72 9.13 18.23; O127 5.62 9.29 18.66; O133 3.76 10.96 18.94; O135 7.45 11.01 19.11; Ti139 5.47 11.50 19.55; F148 6.21 13.33 19.84; F151 4.62 12.10 20.97; F157 5.72 9.95 20.83; H158 5.69 9.33 19.92", "the path's end": "O119 5.54 12.48 17.70; Ti124 7.56 9.25 18.25; Ti126 3.64 9.12 18.23; O127 5.61 9.22 18.74; O133 3.73 10.91 18.95; O135 7.50 11.01 19.01; Ti139 5.36 11.59 19.66; F148 6.26 13.33 19.87; F151 4.26 12.47 20.73; F157 5.83 10.49 20.96; H158 5.63 8.95 19.67"}, "run_times": ["search for the step's paths with the learned potential PET-MAD and D3(BJ) (158 atoms): 3,236 s on 16 vCPUs (AMD EPYC).", "starts for a second search with the learned potential PET-MAD and D3(BJ) (158 atoms): 516 s on 8 vCPUs (AMD EPYC).", "searches for saddles and their ends with a learned potential, and not DFT (158 atoms): 75 s on one shared H100.", "single points on a second search's paths with the learned potential PET-MAD and D3(BJ) (158 atoms): 134 s on 4 vCPUs (Intel Xeon).", "r²SCAN+rVV10 relaxation in VASP, with the learned potential PET-MAD choosing the steps, 8 runs (156 to 158 atoms): 653 to 3,996 s each on 32 vCPUs (AMD EPYC, Intel Xeon).", "r²SCAN+rVV10 single point in VASP, after a rough start in RPBE, 14 runs (156 to 158 atoms): 404 to 1,268 s each on 32 vCPUs (AMD EPYC, Intel Xeon).", "r²SCAN+rVV10 relaxation of a molecule in VASP, with the learned potential PET-MAD choosing the steps (2 atoms): 112 s on 8 vCPUs (AMD EPYC).", "r²SCAN+rVV10 single point of a molecule in VASP, after a rough start in RPBE (2 atoms): 94 s on 8 vCPUs (AMD EPYC).", "r²SCAN+rVV10 search for saddles and their ends in VASP, with the learned potential PET-MAD choosing the steps, 2 runs (158 atoms): 8,571 to 19,443 s each on 32 vCPUs (AMD EPYC).", "search for the lowest product with the learned potential PET-MAD and D3(BJ) (158 atoms): 550 s on 16 vCPUs (Intel Xeon).", "rev-vdW-DF2 single point in VASP, after a rough start in RPBE, 7 runs (156 to 158 atoms): 404 to 792 s each on 16 vCPUs (AMD EPYC).", "RPBE single point in VASP, after a rough start in RPBE, 7 runs (156 to 158 atoms): 406 to 1,094 s each on 16 vCPUs (AMD EPYC, Intel Xeon).", "HSE06-D3(BJ) single point in VASP, after a rough start in RPBE, 7 runs (156 to 158 atoms): 3,263 to 5,929 s each on 32 vCPUs (AMD EPYC, Intel Xeon).", "rev-vdW-DF2 single point of a molecule in VASP, after a rough start in RPBE (2 atoms): 34 s on 8 vCPUs (AMD EPYC).", "RPBE single point of a molecule in VASP, after a rough start in RPBE (2 atoms): 20 s on 8 vCPUs (AMD EPYC).", "HSE06-D3(BJ) single point of a molecule in VASP, after a rough start in RPBE (2 atoms): 30 s on 8 vCPUs (AMD EPYC).", "r²SCAN+rVV10 force constants by finite differences in VASP, 6 runs (156 to 158 atoms): 9,115 to 16,649 s each on 32 vCPUs (AMD EPYC, Intel Xeon).", "r²SCAN+rVV10 force constants by finite differences in VASP (2 atoms): 263 s on 8 vCPUs (AMD EPYC)."]}